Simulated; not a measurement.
{"title": "P in place of N, by its depth in GaN(000-1)-2×2 with Ga adatoms", "sort": "surface segregation", "process": "epitaxy on GaN from the vapour, or its doping, pretreatment or contamination", "equation": "P (deep) + N (shallow) → P (shallow) + N (deep)", "surface": "GaN(000-1)-2×2 with Ga adatoms: the face that ends in N, with one adatom over a hollow and one rest atom in each 2×2 unit. It is clean.", "series": [{"series": "surface segregation, as the dopant changes (its sublattice: anion sites; crystal: GaN; face: (000-1)-2×2 with metal adatoms; cover: none)", "what_changes": "the dopant", "here": "P"}, {"series": "surface segregation, as the face changes (dopant: P; its sublattice: anion sites; crystal: GaN; cover: none)", "what_changes": "the face", "here": "(000-1)-2×2 with metal adatoms"}, {"series": "surface segregation, as the crystal changes (dopant: P; its sublattice: anion sites; face: (000-1)-2×2 with metal adatoms; cover: none)", "what_changes": "the crystal", "here": "GaN"}], "method": {"slab": "The slab has 10 atomic layers, and was built at the bulk's r²SCAN+rVV10 lattice constants. Its lowest two layers are held, as is the underside's ending of H on three dangling bonds in four and NH₃ on the fourth. The top's reconstruction and cover were chosen, and weren't tested against others. The dopant was relaxed from the lattice's sites. No other form, such as an interstitial, was searched for. For this record DFT relaxed all but the 45 held atoms of the slab's 144 (Ga₆₃PN₆₂H₁₈), in a periodic cell of 11.01 by 11.01 Å at 120° (1.05 nm²) that is 27.5 Å high.", "dft": "Plane-wave PAW DFT in our DFT code, with a cutoff of 510 eV (around which the plane waves fade out), a 2×2 mesh of k-points shifted from Γ by 0.5 and 0.5 of a step, Gaussian smearing of 0.02 eV and a dipole correction. Structures were converged on r²SCAN+rVV10's own forces, to 0.03 eV/Å unless a doubt says otherwise, by our optimiser, in which a learned potential only chooses the next point. Each energy is then a single point with a search for lower electronic states, magnetic ones included. The values in HSE06-D3(BJ), rev-vdW-DF2, RPBE and ωB97M-V are such single points on r²SCAN+rVV10's structures, and not those methods' own minima or saddles. RPBE has no dispersion term, so can put a state that dispersion binds, as it does a large adsorbed molecule, far too high.", "search": "Each slab was relaxed by DFT from the built lattice, with no search for rebuilt forms, so a lower form may exist."}, "known_errors": ["This sort of step missed our check against measurements. Against 6 measured segregation enthalpies on Si(001) and Ge(001), r²SCAN+rVV10 was off by 0.29 eV on average (53% of their mean size), and too low in 4. On the same structures the error was 0.30 eV (53%) in HSE06-D3(BJ), 0.26 eV (47%) in rev-vdW-DF2, 0.28 eV (51%) in RPBE. Of 9 differences over 0.3 eV between those cases, r²SCAN+rVV10 had the right sign in 8, and was off by 0.39 eV (72%) on average. The references are all one laboratory's, from growth that may not have reached equilibrium, and no compound was checked.", "On our structures, mostly of non-metals, VASP's single points repeated 133 of r²SCAN+rVV10's barriers to 0.008 eV on average (1% of their mean size), and 159 reaction energies to 0.012 eV (1%). A finer k-mesh moved such values by under 0.01 eV on average (under 1%), and by 0.17 eV at most.", "Segregation energies can depend more on the k-mesh than that average, where the dopant gives a carrier. A dopant can also give its carrier to the surface's own states, and its energy then needn't have levelled off by the deep reference's layer.", "Energies are electronic ones, extrapolated to no smearing, with no zero-point, thermal or entropy terms and no spin–orbit coupling. They hold for this slab and coverage, and the slab's size wasn't varied for this case."], "values": [{"quantity": "segregation energy to the top atomic layer (a site that bears an adatom)", "definition": "The neutral slab's energy with the P atom there, less that with it in the fifth atomic layer, so it's negative where the shallower site is favoured. There is one P atom to 105 Å² of the face, so neither state is the dilute bulk's. Where a layer has several such sites, the lowest counts.", "eV": {"r²SCAN+rVV10": -1.81, "HSE06-D3(BJ)": -1.77, "rev-vdW-DF2": -1.64, "RPBE": -1.65}, "agreement": "The slab's 3 methods with dispersion agree on the sign, and span 0.17 eV, or 9% of r²SCAN+rVV10's value. RPBE, without dispersion, has the same sign as r²SCAN+rVV10."}, {"quantity": "segregation energy to the top atomic layer (a threefold site)", "definition": "As for the value before, at this site.", "eV": {"r²SCAN+rVV10": -1.57, "HSE06-D3(BJ)": -1.5, "rev-vdW-DF2": -1.54, "RPBE": -1.52}, "agreement": "The slab's 3 methods with dispersion agree on the sign, and span 0.07 eV, or 4% of r²SCAN+rVV10's value. RPBE, without dispersion, has the same sign as r²SCAN+rVV10."}, {"quantity": "segregation energy to the third atomic layer", "definition": "As for the value before, at this site.", "eV": {"r²SCAN+rVV10": -1.3, "HSE06-D3(BJ)": -1.35, "rev-vdW-DF2": -1.28, "RPBE": -1.28}, "agreement": "The slab's 3 methods with dispersion agree on the sign, and span 0.07 eV, or 5% of r²SCAN+rVV10's value. RPBE, without dispersion, has the same sign as r²SCAN+rVV10."}], "states": {"about": "All of these are r²SCAN+rVV10's, unless a key names another method. An atom's number is its place in the cell, and a bonded neighbour is any atom within about 1.3 times the sum of the covalent radii, which at a saddle can be a mere contact. A slab's gap and edges are those of the whole thin slab at its k-points, surface states and underside included, so they aren't the material's own. Those points omit Γ, so they can overstate even the slab's gap, and serve only to compare states. The dipole is the whole cell's, and is positive where its positive end is on top.", "each": [{"state": "P in the top atomic layer (a site that bears an adatom)", "formula": "Ga₆₃PN₆₂H₁₈", "forms_relaxed_by_dft": 1, "bonded_neighbours_Å": {"P5": "Ga143 2.27, Ga15 2.35, Ga18 2.37, Ga19 2.37"}, "bader_charges_e": {"P5": -1.02}, "gap_eV": {"r²SCAN+rVV10": 1.02, "HSE06-D3(BJ)": 1.68}, "band_edges_from_the_vacuum_eV": {"r²SCAN+rVV10": {"highest_filled": -4.88, "lowest_empty": -3.86}, "HSE06-D3(BJ)": {"highest_filled": -5.08, "lowest_empty": -3.4}}, "dipole_e_Å": -0.21, "positions_Å": "P5 1.82 3.14 20.03; Ga15 0.79 1.36 18.89; Ga18 3.77 3.11 18.68; Ga19 0.81 4.82 18.68; Ga143 2.94 5.09 20.39"}, {"state": "P in the top atomic layer (a threefold site)", "formula": "Ga₆₃PN₆₂H₁₈", "forms_relaxed_by_dft": 1, "bonded_neighbours_Å": {"P4": "Ga16 2.26, Ga18 2.26, Ga13 2.26"}, "bader_charges_e": {"P4": -0.9}, "gap_eV": {"r²SCAN+rVV10": 1.07, "HSE06-D3(BJ)": 1.71}, "band_edges_from_the_vacuum_eV": {"r²SCAN+rVV10": {"highest_filled": -4.94, "lowest_empty": -3.87}, "HSE06-D3(BJ)": {"highest_filled": -5.11, "lowest_empty": -3.4}}, "dipole_e_Å": -0.26, "positions_Å": "P4 4.59 1.59 19.96; Ga13 3.70 0.06 18.56; Ga16 6.35 1.59 18.56; Ga18 3.70 3.12 18.56"}, {"state": "P in the third atomic layer", "formula": "Ga₆₃PN₆₂H₁₈", "forms_relaxed_by_dft": 2, "bonded_neighbours_Å": {"P27": "Ga37 2.26, Ga39 2.26, Ga41 2.26, Ga15 2.36"}, "bader_charges_e": {"P27": -1.09}, "gap_eV": {"r²SCAN+rVV10": 1.26, "HSE06-D3(BJ)": 1.84}, "band_edges_from_the_vacuum_eV": {"r²SCAN+rVV10": {"highest_filled": -4.83, "lowest_empty": -3.58}, "HSE06-D3(BJ)": {"highest_filled": -4.94, "lowest_empty": -3.1}}, "dipole_e_Å": -0.14, "positions_Å": "Ga15 0.92 1.59 19.41; P27 0.92 1.59 17.05; Ga37 1.92 -0.14 16.00; Ga39 -1.08 1.59 16.00; Ga41 1.92 3.32 16.00"}, {"state": "P in the fifth atomic layer", "formula": "Ga₆₃PN₆₂H₁₈", "forms_relaxed_by_dft": 2, "bonded_neighbours_Å": {"P53": "Ga63 2.20, Ga67 2.21, Ga66 2.21, Ga41 2.22"}, "bader_charges_e": {"P53": -1.1}, "gap_eV": {"r²SCAN+rVV10": 1.04, "HSE06-D3(BJ)": 1.6}, "band_edges_from_the_vacuum_eV": {"r²SCAN+rVV10": {"highest_filled": -4.82, "lowest_empty": -3.78}, "HSE06-D3(BJ)": {"highest_filled": -4.9, "lowest_empty": -3.3}}, "dipole_e_Å": -0.22, "positions_Å": "Ga41 1.82 3.15 16.41; P53 1.83 3.16 14.19; Ga63 0.80 1.39 13.37; Ga66 3.88 3.19 13.40; Ga67 0.82 4.96 13.40"}]}, "run_times": ["r²SCAN+rVV10 relaxation in our DFT code, with the learned potential PET-MAD choosing the steps, 6 runs (144 atoms): 153 to 494 s each on 16 vCPUs (AMD EPYC, Intel Xeon).", "r²SCAN+rVV10 single point in our DFT code, with a search for lower electronic states, 6 runs (144 atoms): 148 to 290 s each on 16 vCPUs (AMD EPYC, Intel Xeon, Intel Xeon 6975P-C).", "rev-vdW-DF2 single point in our DFT code, with a search for lower electronic states, 4 runs (144 atoms): 158 to 270 s each on 16 vCPUs (AMD EPYC, AMD EPYC 9755, Intel Xeon).", "RPBE single point in our DFT code, with a search for lower electronic states, 4 runs (144 atoms): 105 to 264 s each on 16 vCPUs (AMD EPYC, Intel Xeon, Intel Xeon 6975P-C).", "HSE06-D3(BJ) single point in our DFT code, with a search for lower electronic states, 4 runs (144 atoms): 938 to 2,358 s each on 16 vCPUs (AMD EPYC, Intel Xeon, Intel Xeon 6975P-C).", "ωB97M-V single point in our DFT code, with a search for lower electronic states (144 atoms): 5,055 s on 16 vCPUs (Intel Xeon)."]}